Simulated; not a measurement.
{"formula": "BaSrCe2O6", "space_group": "P2_1/m", "property": "spin–orbit splittings at the band edges", "method": {"name": "r²SCAN with spin–orbit coupling", "program": "dft", "known_error": "In our tests on 11 semiconductors with no atom heavier than tellurium, r²SCAN's split-off energies were typically 5% under the measured ones (in Carrier and Wei, arXiv:cond-mat/0403409), while its gaps are usually too narrow, and its spin splittings have had only one test against measurement (Sakano et al., arXiv:1205.3005)."}, "notes": ["The bands, and so the gap, were made self-consistent with spin–orbit coupling, with no atom moved.", "The crystal has an inversion, which with time reversal keeps every level twofold, so no band's spins are split.", "The remaining notes are on the crystal's structure and ground state.", "The gap in r²SCAN is typically 20 to 30% too narrow, by our tests."], "caution": "Some of these results are doubtful; see the notes after them.", "structure": {"cell": {"a": 6.132, "b": 8.716, "c": 6.204, "beta": 89.9}, "sites": [["Ba", "2e", 0.0078, 0.25, 0.534], ["Sr", "2e", 0.4895, 0.25, 0.0392], ["Ce", "2a", 0, 0, 0], ["Ce", "2d", 0.5, 0, 0.5], ["O", "2e", 0.5803, 0.25, 0.4513], ["O", "2e", 0.8986, 0.25, 0.9853], ["O", "4f", 0.2101, 0.0426, 0.29], ["O", "4f", 0.2946, 0.0555, 0.7952]], "relaxed_in": "r²SCAN", "starting_structure": "a calculated one from the Materials Project"}, "values": {"r²SCAN_gap_without_the_coupling_eV": 2.54, "r²SCAN_gap_with_the_coupling_eV": 2.32, "valence_top_at": "Γ", "conduction_bottom_at": "Γ", "valence_spin_splitting_meV": 0, "valence_spin_splitting_coefficient_α_eV_Å": 0, "conduction_spin_splitting_meV": 0, "conduction_spin_splitting_coefficient_α_eV_Å": 0}, "ground_state": {"method": "r²SCAN", "program": "dft", "energy_above_hull_meV_per_atom": 21, "magnetic_order": "none"}, "notes_on_the_results": {"notes": ["Without the coupling, the valence edge at Γ has three levels within 81 meV. With it, the second pair of levels there lies 59 meV lower than the first, and the third 187 meV lower. The closest fit to one threefold level has a split-off energy of 144 meV. That doesn't count as a value, since without the coupling another level lies only 46 meV beyond them, and may be among those pairs.", "Without the coupling, the conduction edge isn't a threefold level that lies clear of the other bands, so it gets no split-off energy.", "The remaining notes are on the crystal's structure and ground state.", "Learned potentials relaxed some other structures of this formula and put them higher, and DFT didn't calculate them, so one may still be lower."]}, "run_times": {"this_property": ["r²SCAN+SOC single point with band energies (20 atoms, 36 k-points, with a search for the band edges over many further k-points): 27 s on 16 vCPUs (Intel Xeon)."]}}